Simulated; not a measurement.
{"material": "amorphous SiO₂/largely crystalline HfO₂ with an oxide layer of 75% La and 25% Rb", "family": "dipole layers between amorphous silica and largely crystalline hafnia", "design": {"dopant": "Rb", "codopant": "La", "share": 75}, "added_cations_1e14_per_cm2": {"La": 5.44, "Rb": 1.81}, "method": "Learned potentials made this structure. NEP89 quenched the two films, and PET-MAD relaxed them, and then, with every mass set to 25 u, melted the middle of the stack at 5000 K, held it at 3200 K for 4.5 ps, cooled it to 1400 K in 9 ps and then to 100 K, and relaxed it. r²SCAN at 500 eV (PAW, Γ point, dipole correction) then relaxed it for up to 12 steps, towards 0.12 eV/Å. Atoms tagged 0 stayed where the potentials put them, and those tagged 2 moved as one body. The undoped stacks' and crystalline oxides' values were calculated beforehand in the DFT code, with the same PAW files. A threshold shift is the vacuum step of a blank, which is the same stack with a layer of HfO₂, less this stack's.", "check_against_measurements": "This method missed its check: for six elements, differences between mean shifts were 0.32 V off, where 0.25 was allowed and predicting no change gives 0.44. That supports a large change's direction, and not its size. The other quantities are unchecked. No measured shift was compared for Rb.", "limits": "There is no silicon channel, gate metal or fixed charge, and the layer was put at the interface by hand. The potentials have no explicit long-range electrostatics. PET-MAD's energies favour large dipoles more than r²SCAN's do, so it probably exaggerates differences between layers. The slab's free faces can set its gap. The melt's height is fixed by an assumed volume for each oxide, which the added thickness mostly repeats.", "note": "This is one small glass. Its step scatters from glass to glass by 0.6 to 1.2 V, depending on the layer, so only the mean of many is a prediction. A state's shares are as the DFT code divides it among the atoms, and another division would give other shares.", "zero_of_the_shifts": "The blank only adds HfO₂ to HfO₂, which should shift nothing, yet its vacuum step lies 0.26 ± 0.05 V from that of the stack with no layer, for an unknown cause. So the zero of these shifts is unsure by about that much, and those from the blank were mostly more negative than the measured ones.", "threshold_shift_of_all_cells_V": {"mean": -1.153, "standard_error": 0.085, "cells": 126, "mean_from_the_stack_with_no_layer": -0.885}, "r2SCAN": {"vacuum_step_hafnia_less_silica_eV": -0.693, "slab_gap_eV": 4.528, "highest_filled_state_shares": {"O": 0.95, "Si": 0.0, "Hf": 0.04, "Rb": 0.0, "La": 0.0}, "lowest_empty_state_shares": {"O": 0.4, "Si": 0.0, "Hf": 0.6, "Rb": 0.0, "La": 0.0}, "threshold_shift_V": -1.009, "largest_force_left_eV_per_angstrom": 0.481, "dopants": {"La": {"effective_coordination_number": 5.48, "oxygen_bond_angstrom": 2.432, "share_of_its_oxygens_on_Si": 0.35, "share_of_its_oxygens_on_Hf": 0.65}, "Rb": {"effective_coordination_number": 6.86, "oxygen_bond_angstrom": 3.022, "share_of_its_oxygens_on_Si": 1.0, "share_of_its_oxygens_on_Hf": 0.0}}, "Si_O_Si_bridges": 43, "oxygens_on_one_Si": 10, "O_O_bonds": 0}, "structure_from_the_learned_potentials": {"cell_angstrom": [10.5, 10.5, 29.0], "elements": "O O O O O Si Si Si Si O Si Si O O O O O O O O Si Si O O Si Si O O O O Si O O Si Si O O Si O O Si Si Si Si O Si O O O O O O Si Si O O O Si O O O O O Si O O O O O Si O O Hf O Hf Hf Hf Hf O O O O O O O O O O O Hf O O O O O O O O O O O O O O Hf Hf Hf O O O O O Hf Hf Hf O O O O O Hf Hf Hf Hf Hf Hf O Hf O Hf Hf O O O O O Hf Hf O O Hf O O O O Rb La O O La O O La O O La La O O Rb O La", "tags": "011010011110010011100101011000111100001111111011100001110000000000111001221111211121211221222121121212211212212121211212122122221122111121222112111111111111111111", "positions_angstrom": [[1.5, 6.109, 8.398], [0.508, 3.626, 10.126], [9.345, 9.02, 11.394], [9.453, 1.032, 5.071], [0.488, 7.026, 12.236], [4.208, 8.184, 6.076], [9.647, 2.476, 5.866], [10.046, 5.964, 13.033], [0.37, 8.448, 11.416], [7.407, 0.091, 11.276], [6.984, 3.665, 9.165], [3.072, 6.487, 8.265], [7.533, 4.379, 7.768], [9.47, 4.927, 11.935], [8.498, 3.562, 5.453], [2.8, 2.696, 7.39], [2.178, 1.56, 9.668], [1.981, 2.751, 12.159], [5.637, 9.605, 13.008], [9.347, 2.106, 7.429], [7.524, 4.675, 6.181], [9.668, 4.471, 10.396], [7.769, 8.031, 7.51], [3.16, 3.906, 10.055], [6.704, 9.218, 7.54], [0.153, 6.885, 8.768], [0.345, 5.175, 14.171], [3.265, 4.152, 5.306], [8.193, 6.123, 5.797], [9.105, 8.671, 5.27], [1.94, 2.938, 10.575], [6.454, 1.631, 13.245], [9.265, 0.501, 9.567], [6.144, 0.473, 12.23], [9.963, 10.041, 5.583], [0.976, 9.902, 5.063], [5.645, 8.907, 6.355], [2.952, 1.328, 8.255], [6.568, 2.074, 9.135], [7.976, 6.8, 16.168], [4.288, 4.994, 10.468], [6.02, 9.041, 14.523], [9.025, 0.13, 11.154], [8.626, 7.721, 15.019], [9.647, 5.854, 9.504], [2.338, 2.895, 5.834], [9.728, 1.052, 12.226], [3.807, 6.442, 9.732], [5.765, 4.549, 9.822], [3.351, 7.867, 7.43], [0.69, 3.065, 5.702], [9.98, 10.101, 7.205], [4.397, 5.188, 5.944], [5.753, 0.679, 9.458], [6.077, 9.541, 9.065], [1.729, 9.841, 15.588], [5.934, 4.643, 5.741], [2.359, 10.478, 5.678], [3.961, 5.355, 7.513], [3.424, 9.337, 5.256], [2.252, 0.192, 7.311], [2.692, 1.472, 5.084], [4.458, 0.77, 8.519], [8.807, 7.499, 6.403], [10.143, 7.243, 7.266], [4.354, 6.725, 5.33], [0.609, 8.064, 9.802], [4.322, 5.276, 12.031], [8.303, 3.677, 10.09], [9.003, 0.622, 7.986], [7.481, 0.161, 7.557], [1.36, 9.505, 12.057], [4.049, 4.998, 23.508], [5.199, 3.247, 23.933], [0.094, 7.258, 18.847], [5.8, 3.228, 17.663], [0.385, 3.25, 18.735], [1.51, 7.887, 16.02], [10.449, 3.257, 23.937], [1.824, 10.253, 20.263], [1.516, 8.549, 18.073], [4.384, 4.269, 16.647], [2.757, 3.255, 23.883], [7.259, 3.307, 16.261], [5.519, 4.999, 22.119], [0.289, 6.449, 17.093], [3.932, 6.686, 19.253], [5.518, 8.5, 22.116], [10.445, 10.256, 23.932], [5.254, 10.256, 17.646], [8.004, 10.254, 23.882], [8.046, 8.504, 21.925], [5.52, 1.502, 22.114], [9.688, 1.61, 19.054], [2.754, 10.252, 23.879], [8.999, 6.755, 19.893], [6.466, 5.063, 18.253], [2.798, 1.507, 21.924], [2.061, 4.507, 18.189], [2.796, 8.506, 21.92], [2.485, 2.809, 14.903], [5.196, 10.251, 23.929], [5.194, 6.749, 23.931], [9.319, 4.478, 18.678], [7.716, 8.429, 19.675], [1.384, 10.257, 22.406], [3.053, 1.418, 19.856], [8.047, 5.003, 21.927], [10.445, 6.753, 23.933], [6.604, 6.793, 20.329], [8.002, 6.757, 23.882], [6.53, 8.724, 18.102], [6.638, 3.251, 22.407], [7.882, 1.47, 19.772], [1.388, 3.257, 22.408], [4.286, 10.348, 19.527], [1.532, 6.783, 20.206], [8.049, 1.506, 21.926], [3.926, 8.75, 17.554], [8.006, 3.254, 23.884], [3.118, 4.946, 19.797], [4.047, 8.5, 23.505], [9.297, 8.504, 23.51], [7.728, 5.164, 19.787], [6.634, 6.751, 22.408], [9.3, 5.003, 23.511], [2.753, 6.756, 23.875], [4.052, 1.5, 23.508], [4.216, 3.258, 19.486], [2.766, 3.004, 16.803], [6.635, 10.252, 22.407], [0.268, 8.506, 22.12], [7.03, 3.227, 20.21], [0.45, 3.143, 16.771], [9.818, 0.944, 15.311], [4.344, 1.685, 17.244], [9.301, 1.506, 23.511], [3.028, 8.58, 19.472], [0.27, 1.51, 22.12], [2.798, 5.001, 21.922], [1.382, 6.755, 22.404], [9.425, 8.971, 18.694], [1.897, 1.66, 18.231], [0.268, 5.005, 22.118], [8.742, 6.699, 13.69], [3.447, 9.103, 10.483], [0.225, 0.126, 17.247], [5.416, 7.626, 14.827], [5.116, 0.745, 10.974], [9.282, 4.79, 16.172], [1.649, 3.234, 20.364], [5.757, 10.212, 15.638], [5.164, 6.734, 16.949], [2.776, 6.588, 15.335], [6.783, 1.306, 18.084], [7.64, 1.316, 15.147], [2.743, 4.789, 13.764], [10.12, 8.261, 15.291], [7.077, 10.246, 20.333], [6.878, 7.151, 11.547], [7.692, 8.994, 14.537], [1.071, 0.874, 13.652]]}, "structure_after_r2SCAN": {"cell_angstrom": [10.5, 10.5, 29.0], "elements": "O O O O O Si Si Si Si O Si Si O O O O O O O O Si Si O O Si Si O O O O Si O O Si Si O O Si O O Si Si Si Si O Si O O O O O O Si Si O O O Si O O O O O Si O O O O O Si O O Hf O Hf Hf Hf Hf O O O O O O O O O O O Hf O O O O O O O O O O O O O O Hf Hf Hf O O O O O Hf Hf Hf O O O O O Hf Hf Hf Hf Hf Hf O Hf O Hf Hf O O O O O Hf Hf O O Hf O O O O Rb La O O La O O La O O La La O O Rb O La", "tags": "011010011110010011100101011000111100001111111011100001110000000000111001221111211121211221222121121212211212212121211212122122221122111121222112111111111111111111", "positions_angstrom": [[1.5, 6.109, 8.398], [0.555, 3.709, 10.06], [9.44, 9.073, 11.367], [9.453, 1.032, 5.071], [0.619, 7.017, 12.007], [4.208, 8.184, 6.076], [9.647, 2.476, 5.866], [10.163, 6.027, 12.901], [0.468, 8.5, 11.285], [7.438, 0.134, 11.163], [7.024, 3.622, 9.146], [3.072, 6.487, 8.265], [7.533, 4.379, 7.768], [9.495, 4.932, 11.902], [8.498, 3.562, 5.453], [2.8, 2.696, 7.39], [2.189, 1.628, 9.656], [1.984, 2.806, 12.113], [5.83, 9.889, 13.12], [9.347, 2.106, 7.429], [7.524, 4.675, 6.181], [9.69, 4.508, 10.353], [7.769, 8.031, 7.51], [3.216, 3.985, 10.127], [6.704, 9.218, 7.54], [0.167, 6.911, 8.748], [0.455, 5.259, 14.053], [3.265, 4.152, 5.306], [8.193, 6.123, 5.797], [9.105, 8.671, 5.27], [1.968, 3.004, 10.529], [6.662, 1.93, 13.0], [9.343, 0.558, 9.564], [6.254, 0.672, 12.164], [9.963, 10.041, 5.583], [0.976, 9.902, 5.063], [5.645, 8.907, 6.355], [2.952, 1.328, 8.255], [6.586, 2.042, 9.147], [8.607, 7.244, 16.038], [4.402, 5.056, 10.409], [6.514, 9.42, 14.558], [9.067, 0.165, 11.144], [9.095, 8.023, 14.718], [9.636, 5.912, 9.503], [2.338, 2.895, 5.834], [9.682, 1.073, 12.308], [3.86, 6.47, 9.686], [5.816, 4.535, 9.746], [3.351, 7.867, 7.43], [0.69, 3.065, 5.702], [9.98, 10.101, 7.205], [4.397, 5.188, 5.944], [5.73, 0.653, 9.464], [6.07, 9.521, 9.064], [2.298, 10.113, 15.324], [5.934, 4.643, 5.741], [2.359, 10.478, 5.678], [3.961, 5.355, 7.513], [3.424, 9.337, 5.256], [2.252, 0.192, 7.311], [2.692, 1.472, 5.084], [4.458, 0.77, 8.519], [8.807, 7.499, 6.403], [10.143, 7.243, 7.266], [4.354, 6.725, 5.33], [0.623, 8.16, 9.669], [4.582, 5.476, 11.927], [8.362, 3.653, 10.046], [9.003, 0.622, 7.986], [7.481, 0.161, 7.557], [1.494, 9.543, 11.894], [4.994, 5.462, 23.423], [6.144, 3.711, 23.847], [1.025, 7.657, 18.711], [6.697, 3.644, 17.416], [1.302, 3.681, 18.632], [1.932, 8.171, 15.641], [11.394, 3.721, 23.851], [2.728, 10.703, 20.13], [2.42, 8.893, 17.851], [5.244, 4.787, 16.642], [3.702, 3.719, 23.798], [7.994, 3.564, 15.91], [6.465, 5.463, 22.034], [0.912, 6.904, 16.914], [4.846, 7.136, 19.192], [6.464, 8.964, 22.031], [11.391, 10.72, 23.846], [6.204, 10.776, 17.629], [8.949, 10.718, 23.797], [8.991, 8.968, 21.84], [6.465, 1.966, 22.028], [10.569, 2.065, 18.966], [3.699, 10.716, 23.794], [9.954, 7.228, 19.847], [7.684, 5.359, 18.004], [3.743, 1.971, 21.839], [2.902, 5.002, 18.088], [3.742, 8.97, 21.834], [3.288, 3.158, 14.84], [6.141, 10.715, 23.844], [6.139, 7.213, 23.846], [10.308, 4.956, 18.715], [8.703, 8.908, 19.62], [2.33, 10.721, 22.321], [3.964, 1.928, 19.769], [8.992, 5.467, 21.842], [11.39, 7.217, 23.847], [7.537, 7.246, 20.172], [8.948, 7.221, 23.797], [7.532, 9.246, 18.031], [7.583, 3.715, 22.322], [8.782, 1.962, 19.712], [2.333, 3.721, 22.323], [5.206, 10.886, 19.467], [2.446, 7.208, 20.106], [8.994, 1.97, 21.84], [4.913, 9.26, 17.578], [8.951, 3.718, 23.798], [3.983, 5.419, 19.701], [4.992, 8.964, 23.42], [10.242, 8.968, 23.425], [8.69, 5.616, 19.738], [7.579, 7.214, 22.322], [10.245, 5.467, 23.426], [3.698, 7.22, 23.79], [4.997, 1.964, 23.422], [5.087, 3.733, 19.401], [3.659, 3.48, 16.688], [7.58, 10.716, 22.321], [1.214, 8.97, 22.035], [7.965, 3.718, 20.197], [1.239, 3.596, 16.681], [10.457, 1.209, 15.256], [5.227, 2.153, 17.109], [10.246, 1.97, 23.426], [3.9, 9.072, 19.327], [1.215, 1.973, 22.035], [3.743, 5.465, 21.837], [2.328, 7.219, 22.318], [10.399, 9.399, 18.609], [2.798, 2.128, 18.113], [1.214, 5.469, 22.033], [8.92, 6.894, 13.49], [4.022, 8.57, 11.534], [1.105, 0.571, 17.214], [5.903, 8.055, 15.018], [5.103, 0.742, 10.983], [9.854, 5.108, 16.238], [2.558, 3.69, 20.274], [6.549, 10.686, 15.582], [6.289, 7.252, 17.145], [2.897, 6.959, 14.545], [7.635, 1.834, 18.085], [8.368, 1.676, 14.556], [2.89, 4.91, 13.493], [10.639, 8.485, 14.752], [8.032, 10.712, 20.256], [7.109, 7.163, 11.473], [8.154, 9.286, 14.233], [1.424, 0.862, 13.498]]}, "run_times": ["melt and quench of 2 cells with the learned potential PET-MAD, 64 runs (162 atoms): 1,971 to 5,144 s each on 4 vCPUs (AMD EPYC, Intel Xeon).", "r²SCAN relaxation, 126 runs (162 atoms): 99 to 1,410 s each on 16 vCPUs (AMD EPYC, Intel Xeon).", "HSE06 single point, 4 runs (162 atoms): 381 to 1,614 s each on 16 vCPUs (AMD EPYC, Intel Xeon)."]}